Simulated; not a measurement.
{"formula": "CrCoPt6", "space_group": "P4/mmm", "property": "magnetic ground state among collinear orders", "method": {"name": "r²SCAN", "program": "dft", "known_error": "On metals of V to Ni other than oxides and halides in our tests, it told rightly whether a magnet has a net moment or is an antiferromagnet in 82 of 96, made strong magnets' net moments 14% too large on average, and gave moments to 13 of 22 that have no magnetic order. Its competing phases and elements may have used any of our builds. Put on one zero, their energies agreed within 0.13 meV per atom in nine of ten, but about one magnetic run in fifty ended in another state."}, "notes": ["The moments are spins alone, and a site's is that within a sphere whose radius is about 0.4 of its atom's shortest bond.", "The values with spin–orbit coupling rest on a further run, with no atom moved and the spins started along c. All the others leave it out.", "r²SCAN puts the magnetic metals Cr, Fe and Co too low in energy beside many of their compounds, so one that has been made can seem unstable, most of all where that element is among its competing phases.", "Plain r²SCAN's moments in the antiferromagnetic metals that we tested were about right where the measured ones are large, but 1 to 2 μB too high where those are about 2 μB or less. Plain r²SCAN also gives moments, small or large, to many metals that have no magnetic order."], "caution": "Some of these results are doubtful; see the notes after them.", "structure": {"cell": {"a": 3.879, "c": 7.789}, "sites": [["Cr", "1a", 0, 0, 0], ["Co", "1b", 0, 0, 0.5], ["Pt", "1c", 0.5, 0.5, 0], ["Pt", "1d", 0.5, 0.5, 0.5], ["Pt", "4i", 0, 0.5, 0.2529]], "relaxed_in": "r²SCAN", "starting_structure": "a calculated one, made by putting other elements into a structure from the Materials Project or the Crystallography Open Database and relaxing it with the learned potential PET-OMat"}, "values": {"magnetic_order": "antiferromagnetic", "kind_of_order_is_decided_in_this_method": true, "net_moment_μB_per_formula_unit": 0.0, "site_moments_μB": {"Cr": [3.26, -3.26], "Co": [2.33, -2.33]}, "with_spin_orbit": {"sizes_of_spin_moments_μB": {"Cr": 3.25, "Co": 2.31}}, "without_it_on_the_same_k_points": {"sizes_of_spin_moments_μB": {"Cr": 3.28, "Co": 2.33}}, "list_of_orders": [{"order": "the ground state's order (spins opposed in all of the Cr–Cr pairs at 3.88 Å, all of the Co–Co pairs at 3.88 Å and none of the Co–Cr pairs at 3.90 Å)", "energy_meV_per_magnetic_atom": -60}, {"order": "Co opposed to Cr (spins opposed in none of the Cr–Cr pairs at 3.88 Å, none of the Co–Co pairs at 3.88 Å and all of the Co–Cr pairs at 3.90 Å)", "energy_meV_per_magnetic_atom": -55}, {"order": "spins opposed in all of the Cr–Cr pairs at 3.88 Å, none of the Co–Co pairs at 3.88 Å and half of the Co–Cr pairs at 3.90 Å", "energy_meV_per_magnetic_atom": -41}, {"order": "parallel spins", "energy_meV_per_magnetic_atom": 0}]}, "ground_state": {"method": "r²SCAN", "program": "dft", "energy_above_hull_meV_per_atom": 1}, "notes_on_the_results": {"notes": ["By their coarse meshes of k-points, the list's energies can be several meV off.", "Spins are opposed in all of the Co–Co pairs at 3.88 Å and in all of the Cr–Cr pairs at 3.88 Å. The spins form alternating (110) layers, 2.7 Å apart.", "This is the lowest state found from 11 collinear starts. The list's distances and energies, per Cr or Co atom, are from rougher runs with fewer k-points, on the structure relaxed from parallel spins. With the two compared states relaxed and with the full k-points, this state lies 64 meV per Cr or Co atom below parallel spins. The list leaves out further states, from −41 up."]}}